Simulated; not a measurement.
{"film": "Pt", "face": "Pt(111)", "precursor": "PtF6", "co_reactants": ["HCOOH"], "about": "A calculated cycle of thermal atomic layer deposition (ALD), in growth on one face of the film itself, so it says nothing of nucleation on another material. Its values are calculated, and use a measurement only where they say so. The precursor and the process may never have been tried, and volatility wasn't calculated. * marks an adsorbed species, (g) a gas and (s) a solid. Formulas show which atoms are joined, and no multiple bonds.", "caveat": "In rev-vdW-DF2's tests of this slab with Cl, CO and an adatom, a finer k-mesh than the energies' moved an energy of adsorption by up to 0.02 eV (1.5%), a wider cell (where the site was the same) by 0.03 eV (1.7%), and more held layers by 0.04 eV (2.7%), where the percentages are of those energies' mean size.", "series": ["Thermal ALD on Pt(111) with HCOOH, in which the metal's precursor changes", "Thermal ALD on Pt(111) from PtF6, in which the co-reactant changes", "Thermal ALD from PtF6 and HCOOH, in which the film or its face changes"], "conditions": "PtF6 at 10 Pa for 2 s, then HCOOH at 100 Pa for 10 s, each followed by 5 s in vacuum.", "method": {"slab": "The slab was cut from the crystal at rev-vdW-DF2's lattice (a = 3.954 Å), and is 6.8 Å thick, with its lowest 50% of atoms held.", "dft": "Plane-wave PAW DFT in our DFT code. Each adsorbed fragment and each step was calculated alone on a slab about 11 to 14 Å wide. Learned potentials proposed poses and paths, and rev-vdW-DF2 gave the structures and the adsorbates' harmonic vibrations. r²SCAN+rVV10, optB88-vdW and RPBE are single points on those. optB88-vdW is close kin to rev-vdW-DF2, so their agreement shows little. RPBE has no dispersion, and can leave a molecule unbound on those structures, which acts as a false barrier to its landing, so its kinetics means little for bulky precursors.", "network": "The steps were listed by rule: the loss of each ligand, the scissions of small fragments, chosen transfers of H and of ligands, and the ways to volatile products. A step outside that list may be faster. A metal complex or silane that any of our cycles doses is taken only in the pose in which it lands, even where a step makes it on the face. Some have a form that is lower by 0.2 to about 2 eV, so such a step can be far too slow. No step here joins C* to C2*, which can matter. ", "rates": "Harmonic transition-state theory, on the adsorbates' own modes less a saddle's lowest, with those under 50 cm⁻¹ raised to that, and ideal gases with their full entropy. There's no tunnelling, and equivalent paths count once. Diffusion and a molecule's landing in its adsorbed state are assumed to have no barrier. An atom joins or leaves a solid, with no barrier, as a bare adatom. On a flat face a lone one usually lies well above the solid, so the last ligand may leave more easily at a real step or island. A metal atom can also do so with one of the face's O, as at a kink, and in a further run with one halogen. Either can give etching, which may or may not be real. Where DFT's layers of a compound film's own elements, or of Al or Zn, gather into islands, atoms also pass straight between those and the solids, which can speed etching as well as growth, though a step's values are a lone adatom's. Other atoms first have to leave theirs.", "simulation": "Our own mean-field rate equations, with 15 sites a nm² and nothing fitted to measurements, ran from the clean face for up to 100 cycles. Residues can go on building up for thousands, so even a growth that isn't marked as still changing may later fall, or stop. By-products never return, one with a metal, Si or B but no C or H leaves no faster than its vapour pressure in that functional allows (where it isn't also a reactant, and the calculated solids and 100 Pa of O2 can make it up; RPBE's is often many powers of ten above the others', and can give false etching), and the face keeps its structure. In a cycle, residues stay on top and block the face, and a solid that their chemical potentials favour is only noted. The precursor was also run by itself, on the steps that all its cycles on this face share, and once more with its metal's carbides, nitrides, oxides and phosphides free to grow and one atomic layer of the film within reach. Any carbon of its own can also become graphite, with no barrier, in a third such run, and in no other. In those three its own O, and its N except on a nitride, are crowded as its other fragments are. No other solid has a surface of its own, so the model can miss the growth of an oxide that ends a real window. The cycles ended sooner only where they repeated exactly, or were very slow to integrate. Any others are marked as still changing if their deposit varied by over 5% plus 0.005 atoms a nm² in the last 30, unless they swing. A swing's mean can depend on the time steps. Bare foreign adatoms that are under 1e-20 a site name no solid, unless the face also holds islands of them, or bare carbon chains.", "crowding": "A fragment's binding weakens as in DFT's layers of it, or of one with the same two or more atoms other than H, and steeply beyond the densest, which a small cell can make too sharp for a large ligand. Any other, and NH3, is raised by the layer's spreading pressure times its van der Waals footprint, and if it's volatile by at most its binding. Any attraction in DFT's layers is left out, unless single atoms gather into islands. A gas with a calculated vapour pressure counts as volatile above 1e-4 Pa, a sharp switch that can itself start or stop the growth. Only this cycle's own layers lend their curves, so another cycle on this face may crowd the same fragment differently. A molecule that may lie on top of the layer takes almost no room, so one that evaporates slowly can pile up past a layer. A metal complex's saddle is raised as its reactants are, and any other by the mean of its two sides. There are no hydrogen bonds between unlike species, so NH3 and H2O are hindered too much. In 5678 of our rev-vdW-DF2 calculations of a fragment or a saddle in a layer of another, made after this rule was chosen, the mean rise was 0.52 eV, and 0.80 eV by this rule, whose mean error was 0.50 eV (77% of the rises' mean size). 40% of those layers were of O, CO, Cl or F, and 75% on pure metals. A full layer can jam, since a step's products need their whole size in it, which can give a false lack of growth. Growth can be very sensitive to those sizes: making one residue 7% smaller cut one cycle's a hundredfold, and giving fragments that differ only in H their own sizes, in place of one, moved some onsets by over 200 K, in several functionals alike. The model also assumes that H crowds only H, that bare metal atoms crowd only each other, that a co-reactant's own O, N, halogen, Si, B, Al or Zn species crowd only each other (but for O beside a halide or oxide precursor), and that all the rest crowd each other. In DFT's layers those groups do crowd each other. The assumption stands in for a real layer's defects and for reactions on top of it, so the groups' amounts can add up to more than a real face holds. One further run has a single group."}, "checks_against_measurements": ["This model missed our pass mark against published processes (70% of each outcome right, and temperatures within 50 K, better than guessing their median and 75% in order). So did an earlier version, whose cases guided its changes. It ran at its own doses, on flat faces, and is fitted to no case, but wasn't built blind to any. Growth counted, self-limited or not, at any temperature that the paper tried, unless one foreign solid stayed favoured. The figures are rev-vdW-DF2's. Its new cases are too few for a pass. Of 6 processes that grew the metal, it grew it in 3, but all of those are just old cases with one more dose. In 6 that grew an oxide or a nitride, it grew no metal, but nothing else either. For 7 precursors, its temperatures of decomposition were a mean 219 K from the published ones (42% of the absolute temperature; +162 K with its sign), or 120 K (23%; +40 K) if their carbon can become graphite, against 85 K for guessing their median. Many of the published ones are only upper bounds, and one is disputed. On the old cases, which are no test of the changes, it grew the metal in 19 of the 24 that did (RPBE in 4, and rev-vdW-DF2 in 2 if every adsorbate crowds every other), and wrongly in 3 of the 11 that didn't. It was off by 78 K (16%; +58 K) in 18 lowest reported temperatures of growth, against 47 K for guessing, and by 267 K (50%; +255 K) in 8 of decomposition, or 126 K (24%; +37 K) with graphite, against 86 K. Temperatures outside 50 to 650 °C count as those ends, and without graphite 9 of the 15 precursors didn't decompose below 650 °C. Most of the processes that grew the metal burn the ligands of Ru, Rh or Ir, and none confirms the model's growth from a chloride, or of a silicide or an aluminide.", "The model also missed our pass mark on published processes for Co, Cu, Ni, Pt, W and four nitrides, with no silicide or aluminide among them. They were listed beforehand, but the model was then changed after runs on closely related cycles, and a few weren't calculated. In rev-vdW-DF2 it grew the metal in 13 of 15 that did (7 if every adsorbate crowds every other, and 4 in RPBE), though two of those were only a Cu precursor's own decomposition. The count stayed at 13 until more of nitrogen's steps were added, which made it 14, but that came after these results had been seen, so the gain is no test. It grew the metal in just 2 of 12 more that had been set aside as poorer tests. It grew a conducting nitride in 2 of 10 that did, and only from 450 °C. Of 28 that gave an oxide, another nitride or nothing, it wrongly grew the conductor in 11 (4 with that crowding), and nothing in 14. With O₂ or O₃ as the only co-reactant, all 12 processes of Co, Cu, Ni and W really gave oxides, but it gave the metal in 7. It was off by a mean 122 K (23% of the absolute temperature; +89 K with its sign) in 11 lowest reported temperatures of growth, most of all on the nitrides, against 79 K for guessing their median. In 11 temperatures of decomposition, many only bounds and none on Cu or Ni, it was off by 264 K (51%; +264 K), or 135 K (26%; +84 K) with graphite, against 66 K. Those figures count as 650 °C the 2 that didn't grow below that, and the 7 that didn't decompose (1 with graphite).", "Against the tabulated enthalpies of 26 whole reactions of 12 precursors (halides, carbonyls and RuO₄), for each molecule of precursor, the mean absolute error was 1.57 eV (47% of the mean size) in rev-vdW-DF2, 1.59 (47%) in r²SCAN+rVV10, 1.94 (57%) in optB88-vdW and 1.76 (52%) in RPBE. Every one was too far uphill in every method, so the methods' spread doesn't show this error. VASP repeated three of them in all but RPBE, and was a further 0.05 to 0.36 eV uphill (2% to 13% of the error). In rev-vdW-DF2, 93 differences between them of over 0.3 eV (5.1 on average) were 15% off, and 95% had the right sign. So rev-vdW-DF2 missed our pass mark (0.5 eV and 15%). For 3 that burn two precursors' ligands, the mean absolute error was 5.53 eV (8.9% of the mean size) in rev-vdW-DF2, 4.46 (7.1%) in r²SCAN+rVV10, 5.67 (9.1%) in optB88-vdW and 4.88 (7.8%) in RPBE. So rev-vdW-DF2 missed our pass mark (the same).", "Against 15 barriers of small molecules on Ru, Rh, Ir and NiAl, derived from measurements (three are those of functionals that match molecular beams, one of them RPBE), the mean absolute error was 0.41 eV (46% of the mean size) in rev-vdW-DF2, 0.50 (55%) in r²SCAN+rVV10, 0.35 (39%) in optB88-vdW and 0.16 (18%) in RPBE. On average rev-vdW-DF2 put the 7 from the gas 0.56 eV (77%) too low, the 5 splittings on the surface 0.29 eV (31%) too low and the 3 recombinations 0.28 eV (22%) too high. In rev-vdW-DF2, 29 differences between them of over 0.2 eV (0.87 on average) were 58% off, and 86% had the right sign. So rev-vdW-DF2 missed our pass mark (0.2 eV and 25%, with differences under 50% off and 85% right in sign). RPBE met it. Trends between faces are barely tested. No measured case had a halogen, a precursor or a large ligand, or was on Mo or a silicide.", "Against 9 binding energies of H, O and small molecules on Ru, Rh and Ir, derived from measurements, the mean absolute error was 0.33 eV (29% of the mean size) in rev-vdW-DF2, 0.49 (43%) in r²SCAN+rVV10, 0.33 (29%) in optB88-vdW and 0.29 (25%) in RPBE. In rev-vdW-DF2, all of them were too strong. RPBE's error is mostly that of NH₃ and two alkanes, which it binds too weakly or not at all. In rev-vdW-DF2, 7 differences between them of over 0.2 eV (0.61 on average) were 25% off, and 100% had the right sign. So rev-vdW-DF2 missed our pass mark (0.2 eV and 25%, with differences under 50% off and 85% right in sign). Trends between faces are barely tested. No measured case had a halogen, a precursor or a large ligand, or was on Mo or a compound."], "this_network": {"fragments": 45, "steps": {"with a saddle": 69, "with no saddle on their lowest proposed path": 2, "with an estimated top": 3, "dropped, since a fragment of theirs falls apart by itself": 1, "left out for want of a value": 1}, "layers": 12, "left_out": ["CH3OH* → CH3* + OH*"]}, "how_steps_are_given": "Each functional's list is the reaction energy and the barrier (electronic, in eV), and log10 of the rate constant per second at 200, 300 and 400 °C. All are for the bare face, and count from reactants that lie apart, so crowding changes them. A rate is the constant times each reactant's coverage, and a landing's is for one site at its dose's pressure. The bonds and the prefactor are rev-vdW-DF2's, and the prefactor goes with the electronic barrier at 300 °C. The lists of fastest steps rank only scissions, chosen transfers and desorption, and not additions or most other reverse steps, which may be faster.", "cycle": {"simulation": "rev-vdW-DF2's at 100 °C", "outcome": "self-limited growth", "its last cycle's balance for each Pt atom, to two figures, without traces but with side reactions, which an endless supply of gas can make huge": "1.4 PtF6(g) + 55 HCOOH(g) → Pt(s) + 0.42 PtF4(g) + 53 CO2(g) + 2.1 CO(g) + 49 H2(g) + 2.1 H2O(g) + 6.8 HF(g)", "doubt": "For its gases to leave at 100 °C, the model's crowding has to weaken their binding: PtF4's by at least 1.4 eV. On a real face they may stay, or react in another way.", "route": "One closed route along that cycle's net flows, for one unit of Pt. Others run beside it, so its net reaction needn't be the balance.", "net": {"reaction": "PtF6(g) + 3 HCOOH(g) → Pt(s) + 3 CO2(g) + 6 HF(g)", "electronic energy, and free energy at 200, 300 and 400 °C with each gas at 1 bar, in eV": {"rev-vdW-DF2": [-8.53, -11.8, -12.44, -13.08], "r²SCAN+rVV10": [-8.57, -11.83, -12.47, -13.12], "optB88-vdW": [-8.36, -11.63, -12.27, -12.92], "RPBE": [-8.93, -12.19, -12.83, -13.48]}, "agreement": "The functionals agree on the sign at 300 °C, where they differ by up to 0.56 eV, or 4% of its mean size.", "by_other_methods": {"about": "Enthalpy at 298 K, partly from measurement. The gases and the solid's free atoms are in each method, in Gaussians, with rev-vdW-DF2's vibrations. The atoms condense by their elements' measured enthalpies of sublimation (CRC Handbook, 2000), and a compound forms from its elements in rev-vdW-DF2. It has no spin–orbit coupling, whose lowering of a heavy atom would put deposition further downhill. No rate or simulation uses it. Against the tabulated enthalpies of 12 reductions of gaseous halides and oxides by H₂, the mean absolute error was 0.46 eV (20% of the mean size) in ωB97M-V, 0.55 (23%) in ωB97M(2) and 0.35 (15%) in CCSD(T). So ωB97M-V missed our pass mark (0.5 eV and 15%). On the 26 reactions by which the slabs' methods were checked, the mean absolute error was 0.72 eV (21% of the mean size) in ωB97M-V, 0.85 (25%) in ωB97M(2) and 0.32 (9.4%) in CCSD(T). On the 3 that burn ligands, the mean absolute error was 1.68 eV (2.7% of the mean size) in ωB97M-V, 1.68 (2.7%) in ωB97M(2) and 0.32 (2.1%) in CCSD(T) (on the 1 that gave a value). No scored case had Rh or Ir.", "enthalpy_at_25_°C_eV": {"CCSD(T)": -11.93, "ωB97M-V": -11.5, "ωB97M(2)": -11.22}}}, "doses": [{"dose": "PtF6", "sum": "PtF6(g) → PtF6*", "steps": [{"step": "PtF6(g) → PtF6*", "rev-vdW-DF2": [-3.24, 0.0, 3.7, 3.6, 3.6], "r²SCAN+rVV10": [-4.02, 0.0, 3.7, 3.6, 3.6], "optB88-vdW": [-3.43, 0.0, 3.7, 3.6, 3.6], "RPBE": [-2.19, 0.0, 3.7, 3.6, 3.6]}]}, {"dose": "HCOOH", "sum": "PtF6* + 3 HCOOH(g) → Pt(s) + 3 CO2(g) + 6 HF(g)", "steps": [{"step": "PtF6* → PtF5* + F*", "rev-vdW-DF2": [-0.27, 0.89, 3.9, 5.5, 6.7], "r²SCAN+rVV10": [-0.34, 0.94, 3.4, 5.1, 6.4], "optB88-vdW": [-0.25, 0.87, 4.1, 5.7, 6.9], "RPBE": [0.0, 0.94, 3.4, 5.1, 6.4], "bonds_at_the_saddle": "Pt–F 2.61 Å", "log10_prefactor": 13.4}, {"step": "PtF5* → PtF4* + F*", "rev-vdW-DF2": [-0.47, 0.52, 7.6, 8.5, 9.2], "r²SCAN+rVV10": [-0.53, 0.6, 6.8, 7.9, 8.6], "optB88-vdW": [-0.47, 0.52, 7.6, 8.6, 9.2], "RPBE": [-0.43, 0.59, 6.8, 7.9, 8.7], "bonds_at_the_saddle": "Pt–F 2.41 Å", "log10_prefactor": 13.1}, {"step": "PtF4* → PtF3* + F*", "rev-vdW-DF2": [-0.02, 0.63, 6.2, 7.3, 8.2], "r²SCAN+rVV10": [0.02, 0.65, 6.0, 7.2, 8.0], "optB88-vdW": [0.05, 0.69, 5.6, 6.9, 7.8], "RPBE": [-0.09, 0.68, 5.6, 6.9, 7.8], "bonds_at_the_saddle": "Pt–F 2.40 Å", "log10_prefactor": 12.9}, {"step": "PtF3* → PtF2* + F*", "rev-vdW-DF2": [0.32, 0.92, 3.0, 4.7, 5.9], "r²SCAN+rVV10": [0.26, 0.87, 3.6, 5.2, 6.3], "optB88-vdW": [0.32, 0.91, 3.2, 4.8, 6.0], "RPBE": [0.42, 1.13, 0.8, 2.9, 4.3], "bonds_at_the_saddle": "Pt–F 2.33 Å", "log10_prefactor": 12.8}, {"step": "HCOOH(g) → HCOOH*", "times": "3", "rev-vdW-DF2": [-0.62, 0.0, 5.1, 5.0, 5.0], "r²SCAN+rVV10": [-0.82, 0.0, 5.1, 5.0, 5.0], "optB88-vdW": [-0.64, 0.0, 5.1, 5.0, 5.0], "RPBE": [0.04, 0.04, 0.9, 1.1, 1.3]}, {"step": "HCOOH* + F* → HCOO* + HF*", "times": "3", "rev-vdW-DF2": [-0.6, 0.0, 13.0, 13.1, 13.1], "r²SCAN+rVV10": [-0.6, 0.0, 13.0, 13.1, 13.1], "optB88-vdW": [-0.59, 0.0, 13.0, 13.1, 13.1], "RPBE": [-0.62, 0.0, 13.0, 13.1, 13.1], "bonds_at_the_saddle": "O–H 1.38 Å, H–F 1.03 Å", "log10_prefactor": 13.1}, {"step": "HCOO* → CO2* + H*", "times": "3", "rev-vdW-DF2": [-0.35, 1.06, 3.1, 4.9, 6.1], "r²SCAN+rVV10": [-0.29, 1.06, 3.1, 4.9, 6.2], "optB88-vdW": [-0.33, 1.09, 2.8, 4.6, 5.9], "RPBE": [-0.78, 1.09, 2.8, 4.6, 5.9], "bonds_at_the_saddle": "C–H 1.23 Å", "log10_prefactor": 14.2}, {"step": "PtF2* + H* → PtF* + HF*", "note": "Its top isn't a converged saddle, but is held where a learned potential's was.", "rev-vdW-DF2": [-0.5, 0.19, 11.0, 11.4, 11.7], "r²SCAN+rVV10": [-0.17, 0.47, 8.0, 9.0, 9.6], "optB88-vdW": [-0.49, 0.17, 11.2, 11.6, 11.8], "RPBE": [-0.98, 0.0, 13.0, 13.1, 13.1], "log10_prefactor": 13.1}, {"step": "CO2* → CO2(g)", "times": "3", "rev-vdW-DF2": [0.17, 0.17, 12.3, 12.5, 12.6], "r²SCAN+rVV10": [0.26, 0.26, 11.4, 11.7, 11.9], "optB88-vdW": [0.23, 0.23, 11.7, 12.0, 12.2], "RPBE": [-0.1, 0.0, 13.0, 13.1, 13.1], "log10_prefactor": 14.0}, {"step": "PtF* + H* → Pt* + HF*", "note": "Its top is the highest of several saddles.", "rev-vdW-DF2": [0.43, 0.51, 6.8, 7.7, 8.4], "r²SCAN+rVV10": [0.52, 0.56, 6.2, 7.2, 8.0], "optB88-vdW": [0.38, 0.44, 7.4, 8.3, 8.8], "RPBE": [0.33, 0.6, 5.8, 6.9, 7.7], "bonds_at_the_saddle": "Pt–F 2.07 Å, F–H 1.43 Å", "log10_prefactor": 12.2}, {"step": "F* + H* → HF*", "rev-vdW-DF2": [-0.49, 0.27, 9.8, 10.3, 10.7], "r²SCAN+rVV10": [-0.3, 0.38, 8.5, 9.3, 9.8], "optB88-vdW": [-0.53, 0.24, 10.1, 10.5, 10.8], "RPBE": [-0.74, 0.28, 9.7, 10.2, 10.6], "bonds_at_the_saddle": "F–H 1.50 Å", "log10_prefactor": 12.6}, {"step": "HF* → HF(g)", "times": "6", "rev-vdW-DF2": [0.17, 0.17, 11.4, 11.6, 11.7], "r²SCAN+rVV10": [0.24, 0.24, 10.7, 11.0, 11.2], "optB88-vdW": [0.19, 0.19, 11.2, 11.4, 11.5], "RPBE": [0.03, 0.03, 12.9, 12.9, 12.8], "log10_prefactor": 13.1}, {"step": "Pt* → Pt(s)", "reaction_energy_eV": {"rev-vdW-DF2": -1.16, "r²SCAN+rVV10": -1.13, "optB88-vdW": -1.11, "RPBE": -1.03}}]}]}, "competing_reactions": {"fastest_steps_of_each_reactant_and_ligand": {"PtF6*": [{"step": "PtF6* + H* → PtF5* + HF*", "note": "Its top isn't a converged saddle, but is held where a learned potential's was.", "rev-vdW-DF2": [-0.76, 0.47, 8.3, 9.1, 9.7], "r²SCAN+rVV10": [-0.64, 0.62, 6.7, 7.8, 8.6], "optB88-vdW": [-0.78, 0.45, 8.5, 9.3, 9.9], "RPBE": [-0.73, 0.44, 8.6, 9.4, 9.9], "log10_prefactor": 13.3}, {"step": "PtF6* → PtF5* + F*", "values": "as above"}, {"step": "PtF6* → PtF6(g)", "rev-vdW-DF2": [3.24, 3.24, -16.8, -11.0, -6.9], "r²SCAN+rVV10": [4.02, 4.02, -25.1, -17.8, -12.7], "optB88-vdW": [3.43, 3.43, -18.8, -12.6, -8.3], "RPBE": [2.19, 2.19, -5.6, -1.7, 1.0], "log10_prefactor": 17.5}], "HCOOH*": [{"step": "HCOOH* + F* → HCOO* + HF*", "values": "as above"}, {"step": "HCOOH* → HCOOH(g)", "rev-vdW-DF2": [0.62, 0.62, 10.2, 11.2, 11.9], "r²SCAN+rVV10": [0.82, 0.82, 8.0, 9.4, 10.4], "optB88-vdW": [0.64, 0.64, 9.9, 11.0, 11.7], "RPBE": [-0.04, 0.0, 13.0, 13.1, 13.1], "log10_prefactor": 16.7}, {"step": "HCOOH* → HCOO* + H*", "rev-vdW-DF2": [-0.11, 0.52, 8.2, 8.9, 9.5], "r²SCAN+rVV10": [-0.3, 0.5, 8.4, 9.2, 9.7], "optB88-vdW": [-0.06, 0.52, 8.2, 9.0, 9.5], "RPBE": [0.12, 0.61, 7.3, 8.2, 8.9], "bonds_at_the_saddle": "O–H 1.70 Å", "log10_prefactor": 13.5}]}, "the_precursor_alone": {"about": "One dose and purge of the precursor on the clean face at 400 °C, in rev-vdW-DF2's simulation.", "gases_given_off_less_taken_up_per_nm2": {"PtF6(g)": -9.5, "PtF4(g)": 8.7, "PtF5(g)": 1.8, "F2(g)": 0.99, "F(g)": 0.069}, "left_on_each_nm2": {"PtF3*": 2.5, "F*": 1.5, "PtF4*": 0.61, "PtF*": 0.083}, "doubt": "For its gases to leave at 400 °C, the model's crowding has to weaken their binding: F2's by at least 1.7 eV. On a real face they may stay, or react in another way.", "one_of_its_routes": "1/4 Pt(s) + PtF6(g) → PtF5(g) + 1/4 PtF4(g)", "steps": [{"step": "PtF6(g) → PtF6*", "values": "as above"}, {"step": "PtF6* → PtF5* + F*", "values": "as above"}, {"step": "PtF5* → PtF5(g)", "rev-vdW-DF2": [3.57, 3.57, -19.2, -12.8, -8.3], "r²SCAN+rVV10": [4.24, 4.24, -26.5, -18.8, -13.4], "optB88-vdW": [3.69, 3.69, -20.6, -13.9, -9.3], "RPBE": [2.23, 2.23, -5.0, -1.1, 1.7], "log10_prefactor": 18.6}, {"step": "Pt(s) → Pt*", "times": "1/4", "reaction_energy_eV": {"rev-vdW-DF2": 1.16, "r²SCAN+rVV10": 1.13, "optB88-vdW": 1.11, "RPBE": 1.03}}, {"step": "Pt* + F* → PtF*", "times": "1/4", "rev-vdW-DF2": [-0.92, 0.17, 10.7, 11.0, 11.2], "r²SCAN+rVV10": [-0.82, 0.13, 11.1, 11.4, 11.5], "optB88-vdW": [-0.91, 0.17, 10.7, 11.0, 11.2], "RPBE": [-1.07, 0.26, 9.8, 10.3, 10.6], "bonds_at_the_saddle": "Pt–F 4.72 Å", "log10_prefactor": 12.5}, {"step": "PtF* + F* → PtF2*", "times": "1/4", "rev-vdW-DF2": [0.01, 0.29, 9.1, 9.6, 10.0], "r²SCAN+rVV10": [-0.13, 0.33, 8.7, 9.3, 9.7], "optB88-vdW": [-0.04, 0.26, 9.4, 9.9, 10.2], "RPBE": [0.24, 0.31, 8.9, 9.5, 9.9], "bonds_at_the_saddle": "Pt–F 2.04 Å", "log10_prefactor": 12.2}, {"step": "PtF2* + F* → PtF3*", "times": "1/4", "rev-vdW-DF2": [-0.32, 0.6, 6.1, 7.2, 8.0], "r²SCAN+rVV10": [-0.26, 0.61, 6.0, 7.1, 7.9], "optB88-vdW": [-0.32, 0.59, 6.2, 7.3, 8.0], "RPBE": [-0.42, 0.71, 4.9, 6.2, 7.2], "bonds_at_the_saddle": "Pt–F 2.33 Å", "log10_prefactor": 12.5}, {"step": "PtF3* + F* → PtF4*", "times": "1/4", "rev-vdW-DF2": [0.02, 0.65, 5.4, 6.6, 7.4], "r²SCAN+rVV10": [-0.02, 0.63, 5.6, 6.8, 7.6], "optB88-vdW": [-0.05, 0.64, 5.6, 6.7, 7.6], "RPBE": [0.09, 0.77, 4.1, 5.5, 6.6], "bonds_at_the_saddle": "Pt–F 2.40 Å", "log10_prefactor": 12.3}, {"step": "PtF4* → PtF4(g)", "times": "1/4", "rev-vdW-DF2": [2.74, 2.74, -11.7, -6.8, -3.4], "r²SCAN+rVV10": [3.36, 3.36, -18.2, -12.2, -7.9], "optB88-vdW": [2.87, 2.87, -13.0, -7.9, -4.3], "RPBE": [1.48, 1.48, 1.7, 4.3, 6.1], "log10_prefactor": 17.3}]}, "by_thermodynamics": {"about": "Each reactant's most favourable overall reaction by itself or with the film, whatever its rate, among the calculated solids and this network's gases, by rev-vdW-DF2's free energy at 300 °C.", "PtF6": {"reaction": "1/2 Pt(s) + PtF6(g) → 3/2 PtF4(s)", "electronic energy, and free energy at 200, 300 and 400 °C with each gas at 1 bar, in eV": {"rev-vdW-DF2": [-2.08, -0.97, -0.75, -0.54], "r²SCAN+rVV10": [-2.85, -1.74, -1.52, -1.31], "optB88-vdW": [-2.51, -1.4, -1.18, -0.97], "RPBE": [-0.98, 0.13, 0.35, 0.56]}, "agreement": "The functionals disagree on the sign at 300 °C, where they differ by up to 1.87 eV, or 197% of its mean size."}, "HCOOH": {"reaction": "HCOOH(g) → 3/4 CO2(g) + 1/4 CH4(g) + 1/2 H2O(g)", "electronic energy, and free energy at 200, 300 and 400 °C with each gas at 1 bar, in eV": {"rev-vdW-DF2": [-0.48, -0.78, -0.84, -0.9], "r²SCAN+rVV10": [-0.51, -0.81, -0.87, -0.93], "optB88-vdW": [-0.5, -0.8, -0.86, -0.92], "RPBE": [-0.62, -0.92, -0.98, -1.04]}, "agreement": "The functionals agree on the sign at 300 °C, where they differ by up to 0.14 eV, or 16% of its mean size."}}, "decomposition_in_the_gas": {"method": "Single points in Gaussian bases in our DFT code, on PBE0-D3(BJ) structures, for the single steps that a search with the learned potential OrbMol-v2 found likeliest. Saddles have transition-state theory's rates, and bonds that break without one a ceiling, from rejoining at every collision. The rates are for 10 Pa of the vapour in 100 Pa of N2, and are forward ones alone, so less is lost where the products rejoin. Surfaces, chains and routes of several steps aren't counted, and can be far faster. Against 5 measured rates of silanes' and aluminium alkyls' eliminations at high pressure, the rates were off by a mean factor of 18.1 in ωB97M-V, 19.8 in PBE0-D3(BJ) and 86.0 in r²SCAN-D4. As free-energy barriers, in ωB97M-V, 8 differences between them of over 0.2 eV (0.68 on average) were 29% off, and 100% had the right sign. So ωB97M-V missed our pass mark (tenfold, with differences under 50% off and 85% right in sign). No transition metal's rate was checked, nor the slowing at low pressure. These rates aren't in the simulation.", "PtF6": {"fastest_at_400_°C": "PtF6 → PtF5 + F", "log10 of a ceiling on the calculated channels' forward rate per second at 200, 300 and 400 °C": {"ωB97M-V": [-3.0, -0.1, 1.7], "PBE0-D3(BJ)": [-5.3, -1.9, 0.3], "r²SCAN-D4": [-11.3, -6.4, -3.2], "ωB97M(2)": [-4.5, -1.3, 0.8], "CCSD(T)": [-3.0, -0.2, 1.7]}}, "HCOOH": {"fastest_at_400_°C": "HCOOH → H2O + CO", "log10 of the calculated channels' forward rate per second at 200, 300 and 400 °C": {"ωB97M-V": [-18.4, -13.1, -9.4], "PBE0-D3(BJ)": [-18.0, -12.8, -9.1], "r²SCAN-D4": [-16.7, -11.7, -8.2], "ωB97M(2)": [-18.3, -13.0, -9.3], "CCSD(T)": [-18.4, -13.1, -9.3]}}}}, "simulated_growth": {"about": "Simulated every 25 °C. Growth is the metal's atoms a nm² in the last cycle, and counts from 0.15. It's unlimited, as in chemical vapour deposition, if it's over 30 or if a dose of the precursor by itself still deposits over a quarter as much after 200 to 1,900 s of it, on the shared steps, which lack any traps or routes that this cycle's add. That deposit may then still be changing, by tenfold or more. What one reactant deposits otherwise is named at about that share, and etching is a net loss of the metal. Such rates assume an endless supply of gas. Self-limited growth needn't be saturated, since the cycle may clear the residues that stop a reactant by itself. A window is where growth is self-limited, the metal's share of the deposit is within 9 at.% of the film's, the precursor doesn't go on depositing with its residues, and no foreign solid is named. One is named only if it's favoured at the end of every dose (in unlimited growth, of the precursor's), among the elements and the incomplete set of compounds, nearly all binary, that were calculated. The face also has to hold over one atom a nm² of each of its foreign elements, even if only in whole ligands, so a solid may be favoured within a window too. Of several, the one that gains most for each of its atoms is named, though another may be more stable. Where the cycles swing, and no solid passes that test in all of them, one that passes it in over half of them is named. All four functionals put every checked deposition from a halide, a carbonyl or RuO4 too far uphill, by about half of its enthalpy's mean size, so a lack of growth, or etching, may be false even where they agree.", "doubt": "PtF4 or PtF5 leaves as fast as its vapour pressure in the model allows at 50 to 75 °C in rev-vdW-DF2; 175 to 225 °C in r²SCAN+rVV10; 100 to 150 °C in optB88-vdW. That rate is an upper bound, and the pressure can be several powers of ten off, so any etching, onset or end of growth there is unsure. At 150 °C in r²SCAN+rVV10 the cycles don't settle, but swing, and their mean is given. Such swings need the model's uniform layer, and may not be real.", "rev-vdW-DF2": {"outcomes": {"50 °C": "no growth of Pt, with solid PtF4 favoured", "75 to 125 °C": "self-limited growth", "150 to 300 °C": "no growth of Pt", "325 to 650 °C": "etching"}, "°C": [100, 150, 200, 250, 300, 350, 400], "Pt in a cycle": [3.2, 0.022, 0, 0, 0, -0.44, -0.9], "Pt from the precursor alone": [0, 0, 0, 0, 0, -4.3, -4.1], "at_50_°C_where_the_cycles_give_no_growth": {"left_on_each_nm2": {"PtF6*": 3.5, "PtF3*": 0.4, "PtF4*": 0.23}}}, "r²SCAN+rVV10": {"outcomes": {"50 to 100 °C": "no growth of Pt, with solid PtF4 favoured", "125 °C": "no growth of Pt", "150 to 225 °C": "self-limited growth", "250 to 300 °C": "no growth of Pt", "325 to 650 °C": "etching"}, "°C": [100, 150, 200, 250, 300, 350, 400], "Pt in a cycle": [0, 0.26, 3.1, 0, 0, -0.2, -0.29], "Pt from the precursor alone": [0, 0, 0, 0, 0, -4.1, -4.1], "where_the_layer_swings_from_cycle_to_cycle_so_that_the_last_ones'_mean_is_given": "150 °C", "at_125_°C_where_the_cycles_give_no_growth": {"left_on_each_nm2": {"PtF3*": 4.4, "PtF4*": 0.072}, "most_limiting_step": "PtF* → Pt* + F*, in the dose and purge of PtF6. Its barrier on the bare face is 0.95 eV. Made ten times faster both ways, it raises the growth a few cycles later from 0.0012 to 0.0034, the most of 9 tried that pile up no residue. Over the last 20 of 200 more cycles the mean growth is 0.0033 with that haste, and 0.0014 without. It makes a bare adatom, which real growth may not need."}}, "optB88-vdW": {"outcomes": {"50 to 100 °C": "no growth of Pt, with solid PtF4 favoured", "125 to 175 °C": "self-limited growth", "200 to 275 °C": "no growth of Pt", "300 to 650 °C": "etching"}, "°C": [100, 150, 200, 250, 300, 350, 400], "Pt in a cycle": [0, 2.5, 0, 0, -0.16, -0.32, -0.7], "Pt from the precursor alone": [0, 0, 0, 0, -4.0, -4.2, -4.2], "at_100_°C_where_the_cycles_give_no_growth": {"left_on_each_nm2": {"PtF3*": 2.6, "PtF4*": 1.2, "PtF6*": 0.4}, "most_limiting_step": "PtF4* → PtF4(g), in the dose and purge of HCOOH. Its barrier on the bare face is 2.87 eV. Made ten times faster both ways, it raises the growth a few cycles later from 1.4e-07 to 3.7, the most of 13 tried that pile up no residue. Over the last 20 of 200 more cycles the mean growth is 3.7 with that haste, and 1.4e-07 without. The gas's vapour pressure may be what limits it."}}, "RPBE": {"outcomes": {"50 to 125 °C": "no growth of Pt", "150 to 650 °C": "etching"}, "°C": [100, 150, 200, 250, 300, 350, 400], "Pt in a cycle": [-0.016, -0.96, -1.6, -9.0, -210, -3300, -47000], "Pt from the precursor alone": [0, 0, -0.11, -10, -220, -3400, -47000], "at_125_°C_where_the_cycles_give_no_growth": {"left_on_each_nm2": {}}}, "rev-vdW-DF2, if every adsorbate crowds every other": {"50 °C": "no growth of Pt, with solid PtF4 favoured", "75 °C": "no growth of Pt", "100 to 125 °C": "self-limited growth", "150 to 300 °C": "no growth of Pt", "325 to 650 °C": "etching"}, "rev-vdW-DF2, if a metal atom can join or leave the film with one halogen, as at a kink": {"50 °C": "no growth of Pt, with solid PtF4 favoured", "75 to 100 °C": "self-limited growth", "125 to 650 °C": "etching"}}, "one_simulated_cycle": {"about": "Cycle 3 of rev-vdW-DF2's simulation at 100 °C, on each nm². Only the largest amounts are given.", "doses": [{"dose": "PtF6", "gases_given_off_less_taken_up": {"CO(g)": 6.7, "PtF6(g)": -4.5, "PtF4(g)": 1.3, "HF(g)": 0.018}, "left_after_its_purge": {"PtF6*": 3.2, "F*": 2.7}}, {"dose": "HCOOH", "gases_given_off_less_taken_up": {"HCOOH(g)": -170, "CO2(g)": 170, "H2(g)": 160, "HF(g)": 22, "H2O(g)": 6.7}, "left_after_its_purge": {"CO*": 6.7}}]}, "simulated_window_up_to_400_°C": {"rev-vdW-DF2": "75 to 125 °C", "r²SCAN+rVV10": "150 to 225 °C", "optB88-vdW": "125 to 175 °C", "RPBE": "none", "agreement": "The functionals disagree on whether there is one.", "rev-vdW-DF2, if every adsorbate crowds every other": "100 to 125 °C", "rev-vdW-DF2, if the steps whose tops weren't found have no barrier": "75 to 125 °C", "rev-vdW-DF2, if a metal atom can join or leave the film with one halogen, as at a kink": "75 to 100 °C", "caveat": "Within rev-vdW-DF2's window, a long dose of the precursor by itself favours solid PtF5. It might go on decomposing on that solid, which the model can't show, so a real window may end far lower.", "solids_within_a_cycle": "At 100 °C rev-vdW-DF2 favours solid PtF4 after PtF6, by 0.26 eV an atom. The model keeps such atoms on top, for another dose to remove, so a real film may be less pure, or that solid."}}